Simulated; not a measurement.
{"formula": "Hf5CuSn3", "space_group": "P6_3/mcm", "property": "orbital make-up of the electronic states", "method": {"name": "r²SCAN, with Löwdin's projections of the states", "program": "our DFT code", "known_error": "In our tests on 61 crystals, our DFT code and VASP agreed within 0.05 eV on a centre and 1 point on a share nine times in ten, but another choice of orbitals often changes a share by 10 to 60% of itself, and typically moves a centre by 0.1 eV, or by 0.3 for an early metal's d and 0.7 for a metal's p."}, "notes": ["Our DFT code projects the states on free atoms' orbitals, made orthogonal by Löwdin's method, and our own script averages over energy, so counts and shares are approximate.", "A shell's centre is the mean energy of the middle 80% of its filled states, over all its element's atoms, and its marks are the means around their 10% and 90% points. Its count includes its share of the bonds, so a formally empty shell has one too.", "Energies are from the Fermi level, and states are counted down to −12 eV, or −17 for Hf 5d, Sn 5s and Sn 5p. A shell may have gaps between its marks, so its centre is a mean and needn't be a level. Weight in a distant band can pull a mark far out, and the centre too.", "Densities of states are of both spins, and are converged to about 5%, except beside narrow peaks and in dips. Those at the Fermi level are averaged over about 0.1 eV, so beside a steep edge they take in its tail.", "The rest of the states lies in shells that aren't named, such as most elements' outer s, or in no orbital, as between the atoms. Most metals' empty p shells aren't projected on, so their neighbours' counts and shares take in part of that weight.", "These states are calculated without spin–orbit coupling, which would split Hf 5d and Sn 5p."], "structure": {"cell": {"a": 8.547, "c": 5.793}, "sites": [["Hf", "4d", "1/3", "2/3", 0], ["Hf", "6g", 0.2615, 0, 0.25], ["Cu", "2b", 0, 0, 0], ["Sn", "6g", 0.6123, 0, 0.25]], "relaxed_in": "r²SCAN", "starting_structure": "a calculated one from the Materials Project"}, "values": {"filled_shells": {"Hf 5d": {"electrons_per_atom": 3.2, "centre_eV": -1.95, "lower_mark_eV": -5.6, "upper_mark_eV": -0.3}, "Cu 3d": {"electrons_per_atom": 9.6, "centre_eV": -3.5, "lower_mark_eV": -4.1, "upper_mark_eV": -2.3}, "Sn 5s": {"electrons_per_atom": 1.3, "centre_eV": -8.07, "lower_mark_eV": -9.5, "upper_mark_eV": -4.6}, "Sn 5p": {"electrons_per_atom": 3.0, "centre_eV": -2.97, "lower_mark_eV": -5.7, "upper_mark_eV": -1.2}}, "states_at_the_fermi_level_per_eV_per_atom": 0.76, "mean_states_per_eV_per_atom_in_ranges_from_the_fermi_level": {"−1.5 to 0 eV": 0.74, "−0.3 to 0 eV": 0.72, "0 to 0.3 eV": 0.69, "0 to 1.5 eV": 0.46}, "shares_at_the_fermi_level_percent": {"Hf 5d": 84, "Sn 5p": 5, "Cu 3d": 2, "Sn 5s": 1, "the rest": 8}, "states_at_the_fermi_level_per_eV_per_atom_of_its_element": {"Hf 5d": 1.14, "Cu 3d": 0.12, "Sn 5s": 0.016, "Sn 5p": 0.12}}, "ground_state": {"method": "r²SCAN", "program": "our DFT code", "energy_above_hull_meV_per_atom": 0, "magnetic_order": "none"}, "notes_on_the_results": {"notes": ["Within 1.5 eV of the Fermi level the density of states, per eV and atom and averaged over about 0.1 eV, is highest (0.85) at −0.45 eV. Within 1.5 eV of the Fermi level it is lowest (0.30) at +0.85 eV."]}, "run_times": {"this_property": ["Our DFT code, r²SCAN single point with density of states (18 atoms, 150 k-points, 972-point k-mesh for the density of states): 1.7 min on 16 vCPUs (Intel Xeon)."]}}